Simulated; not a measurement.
{"reaction": "SnMe(NH2)3 → SnMe(NH2)2 + NH2", "what": "Loss of NH2 from triamido(methyl)tin as a radical, in the gas", "ligands": {"Me": "methyl", "NH2": "amido"}, "about": "Each species is calculated as one uncharged molecule in vacuum, in its lowest form found, whatever its form in a real solid, liquid or vapour. Molecules are chosen to fill series, and some have never been made.", "series": ["Loss of NH2 from MMe(NH2)3 as a radical, in the gas", "Loss of X from SnMeX3 as a radical, in the gas", "Loss of NH2 from Sn(NH2)3Z as a radical, in the gas", "Loss of NH2 from Sn(NH2)ₙMe₄₋ₙ as a radical, in the gas"], "method": {"program": "The DFT code, in Gaussian basis sets, with all electrons and scalar relativity (X2C).", "structures": "Shapes, conformers and spins were searched with the learned potential OrbMol-v2. The lowest few of each spin were then relaxed in PBE0-D3(BJ), which also gave the harmonic vibrations. That used x2c-TZVPPall on C and H, and the energies' basis on other atoms.", "energies": "Single points on those structures, each with a search for lower electronic states, in x2c-TZVPPall (quadruple zeta from K on) with added diffuse functions, and with no counterpoise correction. Open shells are unrestricted, and so is a singlet where that lowers it. Each species has the spin that is lowest in ωB97M-V, which is the main method. ωB97M(2) is a double hybrid.", "CCSD(T)": "On restricted Hartree–Fock orbitals, in x2c-TZVPPall, plus MP2's change on going to x2c-QZVPPall with added diffuse functions. Hf to Hg instead have cc-pwCVTZ-PP and cc-pwCVQZ-PP, with core potentials. The valence is correlated, with any shells just under it, and the rest is frozen. It isn't extrapolated to a complete basis.", "thermal_terms": "An ideal gas at 1 bar, of rigid rotors with PBE0-D3(BJ)'s unscaled harmonic vibrations. The entropy of modes under about 100 cm⁻¹ is damped by Grimme's formula. Only one conformer counts, so entropies and free energies of floppy molecules are rough. All the methods share these terms, and the spin–orbit shift.", "charges_and_bond_orders": "Intrinsic charges and spin populations come from the DFT code's own form of intrinsic atomic orbitals, and bond orders are Wiberg–Mayer indices in similar orbitals.", "spin_orbit_coupling": "Its shift is that of self-consistent two-component PBE0, in a triple-zeta basis with spin–orbit core potentials on heavy atoms. A light degenerate radical has its first-order lowering instead, and a free F, Cl or Br atom has its hydride's shift plus that lowering (an atom's from the DFT code's built-in PBE atom)."}, "check_against_measurements": "This reaction counts as unchecked, as the check had too few cases like it. On 36 measured main-group bond enthalpies (nearly all to H, halogens or alkyls, and none of them to Ga or In), ωB97M-V is off by a mean of 10 kJ/mol (3.1%), and passes the marks that were set beforehand.", "check_of_the_search": "Of 139 random reactions that were searched again, with 2.5 times the effort and other random starts, 0 of 263 species and 2 of 32 saddles came out over 4 kJ/mol lower. The largest fall in a barrier was 41 kJ/mol (13%). The reaction enthalpies moved by a mean of 0.1 kJ/mol (0.04%). That leaves out 1 whose repeat hadn't ended.", "products_less_reactants": {"enthalpy_at_298_K_kJ_per_mol": {"ωB97M-V": 312.2, "PBE0-D3(BJ)": 297.1, "r²SCAN-D4": 281.7, "ωB97M(2)": 319.3, "CCSD(T)": 314.5}, "agreement": "The 5 values agree on its sign. They span 38 kJ/mol, or 12% of ωB97M-V's.", "its_parts_kJ_per_mol": {"ωB97M-V electronic energy": 327.2, "spin–orbit shift": -0.3, "PBE0-D3(BJ) zero-point energy": -19.1, "heating to 298 K": 4.4}, "PBE0-D3(BJ)_entropy_at_298_K_J_per_mol_K": 168, "ωB97M-V_Gibbs_energy_at_1_bar_kJ_per_mol": {"298 K": 262, "500 K": 228, "700 K": 195}, "D3(BJ)_dispersion's_part_of_PBE0's_value_kJ_per_mol": 5.6}, "the_broken_bond_in_PBE0-D3(BJ)": {"ligand": "NH2", "distances_Å": {"Sn–N": 2.032}, "bond_order": 0.81, "relaxed_force_constant_N_per_m": 256, "ligand's_intrinsic_charge_e": -0.4, "ligand's_Bader_charge_e": -0.56, "electronic_energy_to_part_the_unrelaxed_fragments_kJ_per_mol": 327, "their_relaxation_afterwards_kJ_per_mol": {"the rest": -15, "the ligand": -2}}, "ceilings_on_the_rate": {"method": "A rough ceiling, as no path was searched: the equilibrium constant, times the rate at which the two products would rejoin if every collision of hard spheres 5 Å across did so, and at most kT/h. A barrier to rejoining, a change of spin or the need to line up makes the real rate lower, perhaps by powers of ten. It's the forward rate alone, in the high-pressure limit, so a small molecule at a reactor's pressure can be far slower, and a surface far faster. The rates aren't checked against measurements, and an error of 10 kJ/mol changes one 8-fold at 300 °C. The methods share their entropies, whose error can be tenfold too, and isn't in the spread.", "200 °C": {"log10_of_the_rate_per_s": {"ωB97M-V": -15.7, "PBE0-D3(BJ)": -14.0, "r²SCAN-D4": -12.3, "ωB97M(2)": -16.5, "CCSD(T)": -15.9}, "spread_across_methods_in_powers_of_ten": 4.1, "in_ωB97M-V": {"set_by": "the products' parting", "ΔH_kJ_per_mol": 311, "log10_of_the_prefactor_of_exp(−ΔH/RT)_per_s": 18.7}}, "300 °C": {"log10_of_the_rate_per_s": {"ωB97M-V": -9.7, "PBE0-D3(BJ)": -8.3, "r²SCAN-D4": -6.9, "ωB97M(2)": -10.4, "CCSD(T)": -9.9}, "spread_across_methods_in_powers_of_ten": 3.4, "in_ωB97M-V": {"set_by": "the products' parting", "ΔH_kJ_per_mol": 311, "log10_of_the_prefactor_of_exp(−ΔH/RT)_per_s": 18.6}}, "400 °C": {"log10_of_the_rate_per_s": {"ωB97M-V": -5.5, "PBE0-D3(BJ)": -4.4, "r²SCAN-D4": -3.2, "ωB97M(2)": -6.1, "CCSD(T)": -5.7}, "spread_across_methods_in_powers_of_ten": 2.9, "in_ωB97M-V": {"set_by": "the products' parting", "ΔH_kJ_per_mol": 310, "log10_of_the_prefactor_of_exp(−ΔH/RT)_per_s": 18.5}}}, "species": [{"species": "SnMe(NH2)3", "name": "triamido(methyl)tin", "formula": "CH9N3Sn", "spin": "singlet", "starts_relaxed": {"by the learned potential": 32, "by DFT, until clearly higher": 3}, "in_PBE0-D3(BJ)": {"bonds_to_the_centre": [{"ligand": "Me", "count": 1, "distances_Å": {"Sn–C": 2.133}, "bond_order": 0.84, "relaxed_force_constant_N_per_m": 219, "ligand's_intrinsic_charge_e": -0.28}, {"ligand": "NH2", "count": 1, "distances_Å": {"Sn–N": 2.021}, "bond_order": 0.84, "relaxed_force_constant_N_per_m": 271, "ligand's_intrinsic_charge_e": -0.38}, {"ligand": "NH2", "count": 2, "distances_Å": {"Sn–N": 2.032}, "bond_order": 0.81, "relaxed_force_constant_N_per_m": 256, "ligand's_intrinsic_charge_e": -0.4}], "angles_degrees": {"C–Sn–N": [108, 121], "N–Sn–N": [101, 120]}, "centre's_charge_e": {"intrinsic": 1.47, "Bader": 2.02}, "dipole_moment_D": 1.38, "highest_filled_level_eV": -6.76, "orbital_gap_eV": 6.08, "zero_point_energy_kJ_per_mol": 293.9, "entropy_at_298_K_J_per_mol_K": 407, "strongest_harmonic_infrared_bands_[cm⁻¹,km/mol]": [[510, 305], [521, 86], [546, 99], [618, 94], [1558, 63]], "atoms_Å": "Sn 0.000 0.000 0.000; C 1.120 0.837 -1.611; H 0.952 0.256 -2.516; H 2.184 0.825 -1.375; H 0.807 1.867 -1.778; N -2.015 -0.127 -0.104; H -2.485 0.766 -0.166; H -2.356 -0.717 -0.850; N 0.219 1.220 1.611; H 1.175 1.444 1.850; H -0.234 0.873 2.446; N 0.493 -1.966 0.147; H 0.043 -2.438 0.920; H 1.484 -2.155 0.206"}}, {"species": "SnMe(NH2)2", "name": "diamido(methyl)tin", "formula": "CH7N2Sn", "spin": "doublet", "⟨S²⟩_in_ωB97M-V": 0.756, "starts_relaxed": {"by the learned potential": 32, "by DFT, until clearly higher": 1}, "in_PBE0-D3(BJ)": {"bonds_to_the_centre": [{"ligand": "Me", "count": 1, "distances_Å": {"Sn–C": 2.167}, "bond_order": 0.89, "relaxed_force_constant_N_per_m": 180, "ligand's_intrinsic_charge_e": -0.26}, {"ligand": "NH2", "count": 2, "distances_Å": {"Sn–N": 2.053}, "bond_order": 0.91, "relaxed_force_constant_N_per_m": 230, "ligand's_intrinsic_charge_e": -0.35}], "angles_degrees": {"C–Sn–N": [104, 106], "N–Sn–N": [100]}, "centre's_charge_e": {"intrinsic": 0.97, "Bader": 1.37}, "centre's_intrinsic_spin_population": 0.56, "dipole_moment_D": 1.5, "highest_filled_level_eV": -5.3, "orbital_gap_eV": 2.67, "zero_point_energy_kJ_per_mol": 224.4, "entropy_at_298_K_J_per_mol_K": 380, "strongest_harmonic_infrared_bands_[cm⁻¹,km/mol]": [[513, 90], [535, 135], [608, 85], [722, 24], [1554, 26]], "atoms_Å": "Sn 0.000 0.000 0.000; C -0.666 -0.072 -2.061; H -0.848 0.959 -2.369; H 0.106 -0.515 -2.687; H -1.581 -0.656 -2.141; N 1.578 1.313 0.051; H 1.570 1.899 0.877; H 2.492 0.881 -0.003; N -1.431 1.114 0.952; H -2.379 0.794 0.793; H -1.311 1.200 1.953"}}, {"species": "NH2", "name": "aminyl radical", "formula": "H2N", "smiles": "[NH2]", "spin": "doublet", "⟨S²⟩_in_ωB97M-V": 0.753}], "run_times": ["search over shapes, conformers and spins, with the learned potential OrbMol-v2, 3 runs (3 to 14 atoms): 13 to 103 s each on 4 vCPUs (AMD EPYC).", "PBE0-D3(BJ) relaxations and vibrations, in the DFT code, 3 runs (3 to 14 atoms): 11 to 308 s each on 4 vCPUs (AMD EPYC).", "single points in four functionals, with PBE0's charges and bond orders, in the DFT code, 3 runs (3 to 14 atoms): 13 to 122 s each on 4 vCPUs (AMD EPYC).", "PBE0 single points without and with spin–orbit coupling, in the DFT code, 3 runs (3 to 14 atoms): 6 to 50 s each on 4 vCPUs (AMD EPYC).", "CCSD(T) in a triple-zeta basis, and MP2 in a quadruple-zeta one, in the DFT code, 2 runs (11 to 14 atoms): 84 to 109 s each on 16 vCPUs (AMD EPYC).", "CCSD(T) in a triple-zeta basis, and MP2 in a quadruple-zeta one, in the DFT code (3 atoms): 6 s on 4 vCPUs (AMD EPYC).", "PBE0-D3(BJ) single points of the two unrelaxed fragments, in the DFT code (11 atoms): 8 s on 4 vCPUs (AMD EPYC)."]}